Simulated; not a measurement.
{"formula": "V4Fe2Si5", "space_group": "Ibam", "property": "lattice thermal conductivity", "of": {"temperature_K": 300}, "method": {"name": "the phonons' Boltzmann equation with three-phonon, four-phonon and isotope scattering but none by electrons or spins, and wave-like tunnelling between branches, on forces from r²SCAN", "program": "The DFT code, phono3py 4.13 and FourPhonon 1.3, with our own scripts for the force constants", "known_error": "In our test on six metals, against the lattice's part in published calculations that have the electrons' scattering, three came within 15% and three were about 2 to 4 times too high, and four carbides and nitrides that we checked for their high values were 4 to 9 times too high."}, "notes": ["The crystal is taken as perfectly ordered, and any mixing of its elements on one kind of site, as in a solid solution, would usually lower the conductivity, and greatly if their masses differ widely.", "The conductivity is a mean over directions, for the perfect lattice as it is at 0 K, whether or not that survives to this temperature.", "The force constants were fitted to the forces in 64 randomly displaced supercells, without the long-range forces of Born charges, which need a gap.", "The forces are those of its ferromagnetic order at 0 K. Heat that the spins carry is left out, and so is their scattering of phonons.", "In r²SCAN the crystal has no gap, or one of under 0.1 eV. Heat that electrons carry, which is most of a good metal's, is left out, and so is their scattering of phonons. In our test, InAs, InSb and black phosphorus, whose calculated gaps are under 0.1 eV, came within 13% of their measured conductivities. Cu, TiC and θ-TaN came within 15% of the lattice's part in published calculations that have that scattering, but W was 4 times as high. Al was about 2 to 3.5 times as high as published even without it.", "The strongest bonds set the cubic forces' share, which says little of a loosely held atom.", "The carriers' medians are weighted by the heat that each mode carries, and that of the free path needn't be the product of the other two. These medians follow whichever modes still carry the heat, so more scattering can raise them.", "Branches are counted from the lowest at each wavevector.", "The phonons' mesh has 270 wavevectors, and a listed mode's share of the heat is that of all its equivalent wavevectors together. The modes nearest Γ also stand for the longer waves that the mesh misses, so their shares, and those of the lowest frequencies, depend on the mesh.", "Tunnelling between branches is in the conductivity, and is left out of the shares of the heat and of the medians. Tunnelling isn't calculated again for any figure in grains, with one isotope or without four-phonon scattering.", "The grains' walls are taken to scatter every phonon.", "The heat capacity and the diffusivity too are the vibrations' alone.", "The supercells' electrons are smeared by 0.2 eV, which weakens any anomaly that comes from the Fermi surface.", "Wavevectors q are in the reciprocal axes of the conventional cell.", "The remaining notes are on the crystal's structure and ground state.", "r²SCAN puts the magnetic metals Cr, Fe and Co too low in energy beside many of their compounds, so one that has been made can seem unstable, most of all where that element is among its competing phases.", "r²SCAN can give a metal moments that are too large, or that the real one lacks, and can choose the wrong order."], "caution": "The crystal's structure or ground state is in some doubt; see the notes after the results.", "structure": {"cell": {"a": 7.473, "b": 15.376, "c": 4.724}, "sites": [["V", "8j", 0.1103, 0.1401, 0], ["V", "8j", 0.2473, 0.4371, 0], ["Fe", "8g", 0, 0.306, 0.25], ["Si", "4a", 0, 0, 0.25], ["Si", "8j", 0.0833, 0.5681, 0], ["Si", "8j", 0.2056, 0.7843, 0]], "relaxed_in": "r²SCAN", "starting_structure": "a calculated one from the Alexandria database"}, "values": {"conductivity_W_per_m_K": 9.6, "conductivity_by_axis_W_per_m_K": {"a": 8.0, "b": 8.7, "c": 12}, "isotopically_pure_conductivity_W_per_m_K": 9.7, "conductivity_in_100_nm_grains_W_per_m_K": 6.2, "lattice_thermal_diffusivity_mm2_per_s": 3.4, "isochoric_heat_capacity_MJ_per_m3_K": 2.85, "heat_carriers": {"median_free_path_nm": 47, "median_speed_km_per_s": 4.3, "median_lifetime_ps": 10, "percent_of_heat_capacity_that_carries_half_the_heat": 0.73}, "frequency_below_which_heat_is_carried_cm-1": {"50%": 88, "90%": 238}, "percent_of_heat_by_frequency_cm-1": {"0 to 100": 57, "100 to 150": 21, "150 to 200": 7, "200 to 250": 5, "250 to 300": 4, "300 to 350": 1, "over 350": 4}, "percent_of_heat_by_branch": {"1": 19, "2": 25, "3": 26, "4": 5, "5": 3, "6": 1, "7 to 66": 21}, "modes_that_carry_the_most_heat": [{"branch": 3, "at": "q = (0, 1/3, 0)", "equivalent_wavevectors": 2, "frequency_cm-1": 59, "speed_km_per_s": 8.0, "lifetime_ps": 42, "percent_of_heat": 5.2}, {"branch": 3, "at": "q = (0, 1/3, 1/9)", "equivalent_wavevectors": 4, "frequency_cm-1": 80, "speed_km_per_s": 7.2, "lifetime_ps": 22, "percent_of_heat": 4.2}, {"branch": 3, "at": "q = (0, 0, 1/9)", "equivalent_wavevectors": 2, "frequency_cm-1": 64, "speed_km_per_s": 8.0, "lifetime_ps": 21, "percent_of_heat": 2.9}, {"branch": 3, "at": "q = (1/5, 1/3, 0)", "equivalent_wavevectors": 4, "frequency_cm-1": 89, "speed_km_per_s": 7.0, "lifetime_ps": 14, "percent_of_heat": 2.8}, {"branch": 3, "at": "q = (1/5, 1/3, 1/9)", "equivalent_wavevectors": 8, "frequency_cm-1": 101, "speed_km_per_s": 6.1, "lifetime_ps": 11, "percent_of_heat": 2.7}, {"branch": 3, "at": "q = (1/5, 0, 0)", "equivalent_wavevectors": 2, "frequency_cm-1": 69, "speed_km_per_s": 7.0, "lifetime_ps": 18, "percent_of_heat": 2.4}, {"branch": 2, "at": "q = (1/5, 1/3, 1/9)", "equivalent_wavevectors": 8, "frequency_cm-1": 70, "speed_km_per_s": 4.9, "lifetime_ps": 13, "percent_of_heat": 2.2}, {"branch": 2, "at": "q = (0, 1/3, 1/9)", "equivalent_wavevectors": 4, "frequency_cm-1": 56, "speed_km_per_s": 5.2, "lifetime_ps": 21, "percent_of_heat": 2.1}], "heat_capacity_weighted_anharmonic_linewidth_percent_of_frequency": 0.85, "cubic_forces_at_classical_thermal_displacements_percent_of_harmonic": 13, "four_phonon_percent_of_heat_carrying_phonons_scattering": 3, "tunnelling_percent_of_conductivity": 4}, "ground_state": {"method": "r²SCAN", "program": "dft", "energy_above_hull_meV_per_atom": 20, "magnetic_order": "ferromagnetic", "kind_of_order_is_decided_in_this_method": false}, "notes_on_the_results": {"notes": ["The conductivity would be 3% higher without four-phonon scattering, and unchanged in the relaxation-time approximation.", "Our own correction for the longest sound waves, which phono3py's mesh samples poorly, gives 15% of the conductivity.", "A separate calculation of its harmonic spectrum, by frozen waves, found no imaginary mode at its own wavevectors.", "The remaining notes are on the crystal's structure and ground state.", "The magnetic order is undecided, since the lowest states are too close to rank with confidence."]}, "run_times": {"this_property": ["Drawing of randomly displaced supercells: 2 s on 4 vCPUs (AMD EPYC).", "r²SCAN single point, 68 runs (spin-polarised): from 3.6 min (66 atoms, 18 k-points) to 2.0 h (110 atoms, 40 k-points) on 16 vCPUs, summing to 22 h.", "phono3py and FourPhonon, phonon Boltzmann transport with three-phonon scattering and randomly sampled four-phonon processes, after a fit of force constants to given forces (22 atoms, 270 three-phonon q-points): 3.7 min on 16 vCPUs (AMD EPYC).", "Together these used 358 vCPU-hours."]}}